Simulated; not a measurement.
{"formula": "Ru2TaSn", "space_group": "I4/mmm", "property": "magnetic ordering temperature, exchange couplings and magnons", "method": {"name": "r²SCAN linear response, with a classical Monte Carlo", "program": "The DFT code and UppASD 6.0.2"}, "notes": ["The spins are turned slightly, with all the electrons free to relax, and the energy is mapped on E = −Σ J e·e over pairs of unit vectors, so a positive J favours parallel spins.", "The Curie–Weiss temperature is much rougher than an ordering temperature, and can have the wrong sign where couplings compete.", "A coupling's neighbours are the number of such pairs that an atom of its first site has, on average.", "The values leave out spin–orbit coupling.", "The remaining notes are on the crystal's structure and ground state.", "The magnetic orders were compared without spin–orbit coupling, which is strong on Ru, and can change which is lowest.", "r²SCAN can give a metal moments that are too large, or that the real one lacks, and can choose the wrong order."], "caution": "Some of these results are doubtful; see the notes after them.", "values": {"neel_temperature_K": 276, "mean_field_temperature_K": 410, "curie_weiss_temperature_K": 374, "model_keeps_the_order": true, "magnon_bandwidth_meV": 697, "fastest_magnon_speed_km_per_s": 34, "mean_spins_with_what_they_induce_μB": {"Ru": 0.56}, "chief_couplings": [{"pair": "Ru–Ru", "distance_Å": 3.08, "neighbours": 2, "spins": "opposed", "J_meV": 1.1}, {"pair": "Ru–Ru", "distance_Å": 3.23, "neighbours": 4, "spins": "parallel", "J_meV": 24.2}, {"pair": "Ru–Ru", "distance_Å": 4.46, "neighbours": 8, "spins": "opposed", "J_meV": -1.6}, {"pair": "Ru–Ru", "distance_Å": 4.57, "neighbours": 4, "spins": "parallel", "J_meV": -5.4}, {"pair": "Ru–Ru", "distance_Å": 6.46, "neighbours": 4, "spins": "parallel", "J_meV": 6.3}, {"pair": "Ru–Ru", "distance_Å": 7.22, "neighbours": 8, "spins": "parallel", "J_meV": -0.7}]}, "structure": {"cell": {"a": 4.567, "c": 6.159}, "sites": [["Ru", "4d", 0, 0.5, 0.25], ["Ta", "2a", 0, 0, 0], ["Sn", "2b", 0, 0, 0.5]], "relaxed_in": "r²SCAN", "starting_structure": "a calculated one from the Open Quantum Materials Database"}, "ground_state": {"method": "r²SCAN", "program": "dft", "energy_above_hull_meV_per_atom": 26, "magnetic_order": "antiferromagnetic", "kind_of_order_is_decided_in_this_method": false}, "notes_on_the_results": {"notes": ["In this calculation it is a metal.", "All of one atom's couplings add up to: Ru +106 meV. In such a sum each counts as positive where it favours this order. The model fades them out between 12 and 24 Å, and each sum is of the faded ones, though the chief couplings are given whole. In the model, parallel spins lie 4.7 meV per spin above this order, with the structure held.", "In the model this order is stable against every small turn, so no spiral, canting or other order lies lower.", "Moments this small change their size as they turn, which the model leaves out, so the temperatures may be wrong by a factor of two or more.", "The magnons are from linear spin-wave theory without anisotropy. The long waves' speed in the slowest direction couldn't be settled. The higher magnons would be broadened by the electrons' spin flips. The model holds these small moments at a fixed size, so its magnons may be far off.", "The response is on a k-mesh of 864 points, with a smearing of 0.1 eV.", "A metal's distant couplings converge slowly. In our test on 142 metals of up to 16 atoms, by the force theorem, a k-mesh 1.5 times as fine, with the couplings faded out by 36 Å, changed the mean-field temperature by a median 1%. It changed those stiffnesses and magnon speeds that we would give as values by a median 3%, and one in ten by over 14%, and it reversed the order's stability against small turns in 9 of the metals.", "The remaining notes are on the crystal's structure and ground state.", "The crystal's relaxation began in space group Fm-3m with 4 atoms in the primitive cell, and didn't keep that symmetry.", "The crystal lies 26 meV per atom above another structure of this formula, one from OQMD in space group I4/mmm too, with much the same sites.", "The magnetic order is undecided, since the lowest states are too close to rank with confidence."]}, "run_times": {"this_property": ["r²SCAN single point (8 atoms, 108 k-points, spin-polarised, light settings): 16 s on 4 vCPUs (Intel Xeon).", "r²SCAN single point with exchange couplings (8 atoms, 864 k-points, spin-polarised): 19 min on 8 vCPUs (Intel Xeon).", "UppASD, classical Heisenberg Monte Carlo temperature scan with the model's ground state and spin waves (4 spins and 3,628 couplings per cell, supercells of some thousands of spins): 7.0 min on 4 vCPUs (AMD EPYC).", "Together these used 3.1 vCPU-hours."]}}